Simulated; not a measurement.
{"formula": "Ca8As5I", "space_group": "I-4", "property": "relaxed structure and formation energy", "method": {"name": "r²SCAN+rVV10", "program": "dft"}, "notes": ["A learned potential took the relaxation's first steps, and DFT finished it. No distortion of lower symmetry was looked for, except any that an order of spins or orbitals brings, so the crystal may be unstable against one.", "The values with spin–orbit coupling rest on a further run, with no atom moved. All the others leave it out.", "The hull is built from a list of measured and predicted phases of these elements, in the same method. Most of those were relaxed by a learned potential and then loosely by DFT, which in a few left the potential's cell as it was.", "A label such as Ca1 counts that element's sites, in the structure's order.", "The formation energy is relative to fcc Ca, grey As and solid I₂.", "Our list of phases has no other structure of this formula, so none was compared.", "The gap in r²SCAN+rVV10 is typically 20 to 30% too narrow, by our tests."], "values": {"formation_energy_eV_per_atom": -1.457, "energy_above_hull_meV_per_atom": 2, "cohesive_energy_eV_per_atom": 3.92, "band_gap_eV": 1.86, "gap_is_direct": false, "least_direct_gap_eV": 1.96, "density_g_per_cm3": 3.75, "volume_Å3_per_atom": 26.04, "magnetic_order": "none", "formation_energy_with_spin_orbit_eV_per_atom": -1.455, "band_gap_with_spin_orbit_eV": 1.77, "least_direct_gap_with_spin_orbit_eV": 1.88, "dimensions_of_bonding": 3, "is_polar": false, "nearest_neighbours_Å": {"Ca–As": 2.89, "Ca–I": 3.18}, "neighbours": {"Ca1": "5 As at 2.89 to 3.40 Å, 1 Ca at 3.38 Å and 1 I at 3.40 Å [CaAs₅I octahedron, uneven bonds, angles 76 to 108°]", "Ca2": "5 As at 2.93 to 3.21 Å and 1 I at 3.18 Å [CaAs₅I octahedron, angles 81 to 111°]", "As1": "8 Ca (4 at 2.93 and 4 at 3.19 Å)", "As2": "8 Ca at 2.89 to 3.40 Å", "I": "8 Ca (4 at 3.18 and 4 at 3.40 Å)"}, "shortest_distances_of_other_pairs_Å": {"Ca–Ca": 3.23}, "lowest_mixture_of_other_formulas": [{"formula": "Ca3As2", "space_group": "Pnma", "share_of_atoms": 0.714, "formation_energy_eV_per_atom": -1.382, "structure_is_from": "our own calculations"}, {"formula": "Ca2AsI", "space_group": "R-3m", "share_of_atoms": 0.286, "formation_energy_eV_per_atom": -1.653, "structure_is_from": "the Materials Project"}], "energy_above_that_mixture_meV_per_atom": 2}, "structure": {"cell": {"a": 9.034, "c": 8.933}, "sites": [["Ca", "8g", 0.0697, 0.3086, 0.9298], ["Ca", "8g", 0.0771, 0.1615, 0.3079], ["As", "2a", 0, 0, 0], ["As", "8g", 0.1342, 0.2479, 0.6191], ["I", "2c", 0, 0.5, 0.25]], "relaxed_in": "r²SCAN+rVV10", "before_relaxation": {"source": "a calculated one from the Alexandria database", "space_group": "I-4", "cell": {"a": 9.126, "c": 9.02}, "sites": [["Ca", "8g", 0.0684, 0.3073, 0.9286], ["Ca", "8g", 0.0765, 0.1623, 0.3091], ["As", "2a", 0, 0, 0], ["As", "8g", 0.1347, 0.2476, 0.6191], ["I", "2c", 0, 0.5, 0.25]]}}, "notes_on_the_results": {"notes": ["Through its 5 As and 1 I, each Ca shares faces with 5 Ca, edges with 6 Ca, and corners with 15 Ca (Ca–As/I–Ca 125 to 165°).", "The relaxed crystal is itself among the listed phases, one from Alexandria.", "No moments survive from a start with parallel spins.", "The band gap is indirect, from Γ to a point near k = (0.25, 0.7, 0.13). The least direct gap lies at Γ. Here k is in the reciprocal axes of the conventional cell."], "on_the_method": {"known_error": "On compounds with a large volume per atom in our tests, it missed measured formation enthalpies by 0.06 eV per atom and volumes by 1.7% on average. Its competing phases and elements may have used any of our builds. Put on one zero, their energies agreed within 0.13 meV per atom in nine of ten, but about one magnetic run in fifty ended in another state."}}, "run_times": {"relaxation_and_ground_state": ["The learned potential PET-MAD, first guess at the structure, which DFT may not use (14 atoms): 11 s on 4 vCPUs (AMD EPYC).", "r²SCAN+rVV10 single point, 3 runs (14 atoms): from 12 s (3×3×3 k-mesh) to 40 s (3×3×3 k-mesh, spin-polarised) on 4 vCPUs (Intel Xeon), summing to 90 s.", "r²SCAN+rVV10 relaxation (14 atoms, 3×3×3 k-mesh, 5 steps): 25 s on 16 vCPUs (Intel Xeon).", "r²SCAN+rVV10 single point with band energies, 3 runs (14 atoms, 3×3×3 k-mesh): from 12 s to 15 s (both of those: bands at 30 k-points) on 16 vCPUs (Intel Xeon), summing to 42 s.", "r²SCAN+rVV10 single point with band energies (14 atoms, 3×3×3 k-mesh, bands at 19 k-points): 29 s on 4 vCPUs (Intel Xeon).", "r²SCAN+rVV10+SOC single point with band energies (14 atoms, 3×3×3 k-mesh, bands at 10 k-points): 34 s on 16 vCPUs (Intel Xeon).", "Together these used 36 vCPU-minutes."]}}